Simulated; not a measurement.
{"formula": "La4PdAg", "space_group": "P4/mcc", "property": "electric field gradients and quadrupole couplings", "method": {"name": "r²SCAN", "program": "our DFT code", "known_error": "These runs use our DFT code's usual PAW data, as the ground state did."}, "notes": ["The gradients are for atoms at rest. Vzz is the tensor's principal value of largest size. A coupling is the size of eQVzz/h, for the isotope's tabulated quadrupole moment Q (Stone, IAEA, INDC(NDS)-0833, 2021).", "The gradients are those of the magnetic state, whose order, uneven filling of the orbitals or slight distortion can give a site a gradient or an asymmetry that the structure's symmetry forbids. Where it makes a site's atoms differ, the largest is given. An NQR line leaves out the hyperfine field of that order, which would split it."], "caution": "Some of these results are doubtful; see the notes after them.", "values": {"sites": {"La": {"Vzz_1e21_V_per_m2": -10.8, "asymmetry": 0.74, "Vzz_axis": "at right angles to c", "isotope": "139La", "quadrupole_coupling_size_MHz": 53.7, "highest_NQR_line_MHz": 10.8}, "Pd": {"Vzz_1e21_V_per_m2": -2.75, "asymmetry": 0.0, "isotope": "105Pd", "quadrupole_coupling_size_MHz": 43.9, "highest_NQR_line_MHz": 13.2}, "Ag": {"Vzz_1e21_V_per_m2": -1.24, "asymmetry": 0.0}}}, "structure": {"cell": {"a": 7.481, "c": 6.554}, "sites": [["La", "8m", 0.1665, 0.318, 0], ["Pd", "2a", 0, 0, 0.25], ["Ag", "2c", 0.5, 0.5, 0.25]], "relaxed_in": "r²SCAN", "starting_structure": "a calculated one from the Alexandria database"}, "ground_state": {"method": "r²SCAN", "program": "our DFT code", "energy_above_hull_meV_per_atom": null, "magnetic_order": "antiferromagnetic"}, "notes_on_the_results": {"notes": ["The gradient at Pd is what is left of large parts that cancel. In our repeats of gradients over 0.3 × 10²¹ V/m² that passed our other checks, our DFT code's and VASP's sizes differed by over a quarter at 3 of 36 sites of Pd.", "At Pd and Ag, a coarser mesh of k-points may change the gradient by up to a quarter, or by 0.04 × 10²¹ V/m² where it is small.", "The remaining notes are on the crystal's structure and ground state.", "DFT often gives a metal weak moments that the real one lacks, so this one's may not be real.", "We don't give the energy above the hull, which is in doubt."]}, "run_times": {"this_property": ["Our DFT code, r²SCAN single point with electric field gradients (12 atoms, 500 k-points, spin-polarised): 15 min on 4 vCPUs (Intel Xeon).", "Our DFT code, r²SCAN single point with electric field gradients on a coarser k-mesh as a check (12 atoms, 250 k-points, spin-polarised): 7.1 min on 4 vCPUs (Intel Xeon).", "Together these used 89 vCPU-minutes."]}}